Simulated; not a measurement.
{"formula": "Ba3Bi2O6", "space_group": "I4/mmm", "property": "band gap under pressure", "method": {"name": "r²SCAN, from cells of slightly less and more volume with the shape and atoms relaxed, at 0 K", "program": "dft", "known_error": "In our tests of r²SCAN on nine mostly stiff crystals without moments, the gap's dE/d ln V was on average 1.0 eV from the measured one and its dE/dP 7 meV per GPa, though a soft crystal's error per GPa can be many times that."}, "notes": ["The slopes leave out spin–orbit coupling, which can change them."], "caution": "Some of these results are doubtful; see the notes after them.", "structure": {"cell": {"a": 4.569, "c": 20.377}, "sites": [["Ba", "2a", 0, 0, 0], ["Ba", "4e", 0, 0, 0.1808], ["Bi", "4e", 0, 0, 0.4067], ["O", "4e", 0, 0, 0.3041], ["O", "8g", 0, 0.5, 0.0927]], "relaxed_in": "r²SCAN", "starting_structure": "a calculated one, made by putting other elements into a structure from the Materials Project or the Crystallography Open Database and relaxing it with the learned potential PET-OMat"}, "values": {"gap_slope_with_pressure_meV_per_GPa": -31.2, "gap_slope_with_log_volume_eV": 2.43, "least_direct_gap_slope_with_log_volume_eV": 0.26, "hydrostatic_bulk_modulus_GPa": 77.7}, "ground_state": {"method": "r²SCAN", "program": "dft", "energy_above_hull_meV_per_atom": 42, "band_gap_eV": 0.72, "band_gap_with_spin_orbit_eV": 0.68, "magnetic_order": "none"}, "notes_on_the_results": {"notes": ["With 2% less and more volume (steps of 0.02 in ln V), and the shape and atoms relaxed, the pressure changes by +1.63 and −1.48 GPa, which is a bulk modulus of 77.7 GPa. Each 1% of volume changes a by 0.30% and c by 0.40%.", "The r²SCAN gap changes by −48 meV when squeezed and by +49 meV when stretched, so dE/d ln V is 2.43 eV and dE/dP is −31.2 meV per GPa.", "The least direct gap changes by −6 meV when squeezed and by +4 meV when stretched, so its dE/d ln V is 0.26 eV and its dE/dP is −3.4 meV per GPa.", "A slope of under 1 eV in the volume is within the method's error, so even its sign is unsure.", "The remaining notes are on the crystal's structure and ground state.", "The crystal lies 42 meV per atom above another structure of this formula, one built by analogy with a form of Ba₃Sb₂O₆, in space group P-1.", "At its size, the gap in r²SCAN is typically 20 to 40% too narrow, by our tests, and can be under half the real one."]}, "run_times": {"this_property": ["r²SCAN relaxation in a fixed cell, 5 runs (11 atoms, 243 k-points): from 8 s (3 steps) to 13 s (5 steps) on 16 vCPUs (AMD EPYC), summing to 55 s.", "r²SCAN single point with band energies, 3 runs (11 atoms, bands at 30 k-points): from 9 s to 10 s (both of those: 100 k-points) on 4 vCPUs (AMD EPYC), summing to 28 s.", "Together these used 17 vCPU-minutes."]}}